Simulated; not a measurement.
{"series": "Loss of H from NHₙF₃₋ₙ as a radical, in the gas", "what_changes": "the number of H ligands, n", "about": "These values are gathered from the members' own records, and the series may have further members that aren't given here. A pair of members is compared in the methods that have both. The methods disagree on it if two put it in opposite orders, each by more than any stated margin, and it's otherwise too close to tell if one is within that margin. Signs are counted likewise. A percentage is null where the mean size is within the margin. Agreement between methods doesn't show that they're right.", "quantities": [{"quantity": "the reaction's enthalpy at 298 K, in kJ/mol", "methods_and_checks": ["Single points, in Gaussian bases, on PBE0-D3(BJ) structures, with shared vibrational and spin–orbit terms. CCSD(T) is in a triple-zeta basis, with MP2's correction to quadruple zeta. A member may never have been made. The check that follows covers only the members that are marked as within it. On 36 measured main-group bond enthalpies (nearly all to H, halogens or alkyls, and none of them to Ga or In), ωB97M-V is off by a mean of 10 kJ/mol (3.1%), and passes the marks that were set beforehand."], "members": [{"member": "NHF2", "ωB97M-V": 308.0, "PBE0-D3(BJ)": 290.3, "r²SCAN-D4": 283.8, "ωB97M(2)": 306.3, "CCSD(T)": 309.5}, {"member": "NH2F", "ωB97M-V": 377.4, "PBE0-D3(BJ)": 362.1, "r²SCAN-D4": 356.9, "ωB97M(2)": 377.1, "CCSD(T)": 377.2}, {"member": "NH3", "ωB97M-V": 448.1, "PBE0-D3(BJ)": 435.4, "r²SCAN-D4": 430.3, "ωB97M(2)": 450.0, "CCSD(T)": 445.8}], "agreement": {"margin": 4.0, "all methods": {"on_each_member's_sign": {"agree": 3, "disagree": 0}, "on_each_pair's_order": {"agree": 3, "disagree": 0}}, "PBE0-D3(BJ) against ωB97M-V": {"on_each_member's_sign": {"agree": 3, "disagree": 0}, "on_each_pair's_order": {"agree": 3, "disagree": 0}, "mean_difference": -15.2, "mean_absolute_difference_as_percent_of_the_mean_size": 4.0, "mean_absolute_difference_in_changes_between_members_as_percent_of_their_mean_size": 3.6}, "r²SCAN-D4 against ωB97M-V": {"on_each_member's_sign": {"agree": 3, "disagree": 0}, "on_each_pair's_order": {"agree": 3, "disagree": 0}, "mean_difference": -20.8, "mean_absolute_difference_as_percent_of_the_mean_size": 5.5, "mean_absolute_difference_in_changes_between_members_as_percent_of_their_mean_size": 4.6}, "ωB97M(2) against ωB97M-V": {"on_each_member's_sign": {"agree": 3, "disagree": 0}, "on_each_pair's_order": {"agree": 3, "disagree": 0}, "mean_difference": -0.0333, "mean_absolute_difference_as_percent_of_the_mean_size": 0.3, "mean_absolute_difference_in_changes_between_members_as_percent_of_their_mean_size": 2.6}, "CCSD(T) against ωB97M-V": {"on_each_member's_sign": {"agree": 3, "disagree": 0}, "on_each_pair's_order": {"agree": 3, "disagree": 0}, "mean_difference": -0.333, "mean_absolute_difference_as_percent_of_the_mean_size": 0.4, "mean_absolute_difference_in_changes_between_members_as_percent_of_their_mean_size": 2.7}}}, {"quantity": "the length of the bond that breaks, in Å", "methods_and_checks": ["Relaxed in PBE0-D3(BJ), in the DFT code. On 33 measured gas-phase bond lengths, PBE0-D3(BJ) is off by a mean of 0.009 Å (0.5%), and passes the marks that were set beforehand."], "members": [{"member": "NHF2", "PBE0-D3(BJ)": 1.026}, {"member": "NH2F", "PBE0-D3(BJ)": 1.019}, {"member": "NH3", "PBE0-D3(BJ)": 1.012}]}]}